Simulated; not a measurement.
{"formula": "Au2VBr6", "space_group": "C2/c", "property": "orbital make-up of the electronic states", "method": {"name": "r²SCAN+U+rVV10 (U = 1 eV on V), with Löwdin's projections of the states", "program": "our DFT code", "known_error": "In our tests on eleven compounds of Cr to Ni, VASP's U, which acts on other orbitals than our DFT code's, gave the d states 1 to 9 points more of the valence edge, in one made the lowest empty state another band's, and moved the d states' centre up by up to 0.4 eV and the anion's p down by up to 0.6 in the five where those were compared, while another choice of orbitals often changes a share by 10 to 60% of itself."}, "notes": ["Our DFT code projects the states on free atoms' orbitals, made orthogonal by Löwdin's method, and our own script averages over energy, so counts and shares are approximate.", "A shell's centre is the mean energy of the middle 80% of its filled states, over all its element's atoms, and its marks are the means around their 10% and 90% points. Its count includes its share of the bonds, so a formally empty shell has one too.", "Energies are from the Fermi level, and states are counted down to −12 eV, or −17 for V 3d and Br 4p. A shell may have gaps between its marks, so its centre is a mean and needn't be a level. Weight in a distant band can pull a mark far out, and the centre too.", "The U lowers the filled states of the shell that it acts on and raises the empty ones, so these figures depend on its size.", "Densities of states are of both spins, and are converged to about 5%, except beside narrow peaks and in dips. Those at the Fermi level are averaged over about 0.1 eV, so beside a steep edge they take in its tail.", "The rest of the states lies in shells that aren't named, such as most elements' outer s, or in no orbital, as between the atoms. Most metals' empty p shells aren't projected on, so their neighbours' counts and shares take in part of that weight.", "These states are calculated without spin–orbit coupling, which would split Au 5d and Br 4p.", "The remaining notes are on the crystal's structure and ground state.", "r²SCAN+U+rVV10 can choose the wrong magnetic order, or give one to a crystal that really has none."], "caution": "The crystal's structure or ground state is in some doubt; see the notes after the results.", "values": {"filled_shells": {"Au 5d": {"electrons_per_atom": 9.7, "centre_eV": -2.71, "lower_mark_eV": -4.7, "upper_mark_eV": -1.2}, "V 3d": {"electrons_per_atom": 3.5, "centre_eV": -2.68, "lower_mark_eV": -5.2, "upper_mark_eV": -0.7}, "Br 4p": {"electrons_per_atom": 5.3, "centre_eV": -2.77, "lower_mark_eV": -4.9, "upper_mark_eV": -1.0}}, "states_at_the_fermi_level_per_eV_per_atom": 0.3, "mean_states_per_eV_per_atom_in_ranges_from_the_fermi_level": {"−1.5 to 0 eV": 0.85, "−0.3 to 0 eV": 0.2, "0 to 0.3 eV": 0.36, "0 to 1.5 eV": 0.15}, "shares_at_the_fermi_level_percent": {"V 3d": 39, "Br 4p": 38, "Au 5d": 18, "the rest": 5}, "states_at_the_fermi_level_per_eV_per_atom_of_its_element": {"Au 5d": 0.24, "V 3d": 1.07, "Br 4p": 0.17}}, "structure": {"cell": {"a": 12.63, "b": 13.094, "c": 6.163, "beta": 92.75}, "sites": [["Au", "8f", 0.1178, 0.0022, 0.3145], ["V", "4e", 0, 0.4158, 0.25], ["Br", "8f", 0.1096, 0.4324, 0.6], ["Br", "8f", 0.1225, 0.3011, 0.1072], ["Br", "8f", 0.1223, 0.1444, 0.5707]], "relaxed_in": "r²SCAN+U+rVV10 (U = 1 eV on V)", "starting_structure": "a calculated one from the Alexandria database"}, "ground_state": {"method": "r²SCAN+U+rVV10", "program": "our DFT code", "energy_above_hull_meV_per_atom": 93, "magnetic_order": "ferromagnetic", "kind_of_order_is_decided_in_this_method": false}, "notes_on_the_results": {"notes": ["Within 1.5 eV of the Fermi level the density of states, per eV and atom and averaged over about 0.1 eV, is highest (1.47) at −1.15 eV. Unaveraged, it is under 0.002, as in a gap or a very light band, from about +0.72 to +1.52 eV.", "The remaining notes are on the crystal's structure and ground state.", "The magnetic order is undecided, since the lowest states are too close to rank with confidence.", "The electrons with a U may settle in several states, and this is the lowest that a search found in this cell.", "The crystal comes out as a metal with its U, which suits insulators: a U favours moments, and an order of charges or orbitals that would open a gap can be missed."]}, "run_times": {"this_property": ["Our DFT code, r²SCAN+U+rVV10 single point with density of states (18 atoms, 96 k-points, 704-point k-mesh for the density of states, spin-polarised): 5.9 min on 16 vCPUs (Intel Xeon)."]}}